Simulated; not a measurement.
{"material": "amorphous Al₅₉Ba₁₄Hf₁₄Si₁₃ oxynitride with 48% N", "family": "amorphous high-κ oxides", "design": {"base": "Al", "second": "Si", "second_percent": 13, "third": "Hf", "third_percent": 14, "fourth": "Ba", "fourth_percent": 14, "nitrogen": 48}, "nominal_atomic_percent": {"Al": 26.08, "Ba": 6.19, "Hf": 6.19, "N": 26.78, "O": 29.01, "Si": 5.75}, "method": "One cell of this glass, which learned potentials quenched from the melt and DFT then relaxed. One cell's values scatter about the glass's. Springs kept the hot anions from pairing. So fast a quench leaves more disorder than a real glass has, and the composition may really crystallise or unmix. VASP then calculated the cells in r²SCAN+rVV10 at one k-point, without spin. A cell counts as relaxed if no force is over 0.15 eV/Å. A learned potential proposes how the ions follow a strain or a field, and directions in which it slides are pinned. That can leave one cell's modulus a fifth too high. The moduli are Voigt's averages, an upper bound. Neighbours are counted within 1.32 times the cation's usual distance to its three nearest anions, and their means are over the cations. The mean bond length averages each kind of bond's median. The formation energy is from the elements' crystals and molecules, whose runs had their own cutoff and k-meshes, with no correction. The electrons' responses are plain r²SCAN's. The spectrum is of independent electrons on a finer mesh, with the empty bands raised by HSE06's shift. Tauc's line is fitted where α is 30,000 to 200,000 per cm, and no gap is given where it ends well below the cells' lowest transitions. The index is at 633 nm, from ε∞ in a finite field, with that spectrum's dispersion.", "check_against_measurements": {"summary": "Against measurements on dense films and bulk glasses of oxides and oxynitrides, this method's mean error, and its root-mean-square error in a change, were: density 1% low and 5% (45 cases); Young's modulus 18% low and 21% (29 cases); index 1% high and 3% (34 cases); dielectric constant κ 3% low and 37% (76 cases); Tauc gap 13% low and 23% (31 cases, and 1 with no value). Over amorphous materials of all sorts, they were 1% high and 2% for 50 bond lengths, and 1% high and 13% for 53 coordination numbers. No formation energy or thermal conductivity was compared.", "properties": {"density": {"bar": "met", "least_change_taken_as_resolved": "12%"}, "Young's modulus": {"bar": "missed, with an error in a change of 21% (23% among films), against a bar of 11% and 64% for predicting no change", "least_change_taken_as_resolved": "26%"}, "refractive index": {"bar": "missed, with an error in a change of 4.1% among films, against a bar of 3.5% and 19% for predicting no change", "least_change_taken_as_resolved": "7%"}, "dielectric constant κ": {"bar": "missed, with an error in a change of 37% (45% among films), against a bar of 15% and 90% for predicting no change", "least_change_taken_as_resolved": "57%"}, "Tauc gap": {"bar": "missed, with an error in a change of 23%, against a bar of 9% and 39% for predicting no change", "least_change_taken_as_resolved": "26%"}, "mean bond length": {"bar": "missed, with an error in a change of 2.7% among films, against a bar of 2% and 22% for predicting no change", "least_change_taken_as_resolved": "4%"}, "mean coordination number": {"bar": "missed, with an error in a change of 13% (15% among films), against a bar of 10% and 69% for predicting no change", "least_change_taken_as_resolved": "17%"}}}, "atoms_in_the_cell": {"Al": 27, "Ba": 6, "Hf": 6, "N": 27, "O": 30, "Si": 6}, "density_g_per_cm3": 4.522, "youngs_modulus_gpa": 133.835, "mean_coordination": 4.711, "mean_bond_length_angstrom": 2.094, "formation_energy_ev_per_atom": -2.318, "static_dielectric_constant": 11.554, "refractive_index": 1.956, "tauc_gap_ev": 3.751, "bulk_modulus_gpa": 105.063, "shear_modulus_gpa": 51.967, "electronic_dielectric_constant": 3.693, "hse06_gap_between_levels_at_gamma_ev": 3.8, "failures": [], "structure_from_the_learned_potential": {"cubic_cell_side_angstrom": 11.049, "positions_angstrom": {"Al": [[2.51, 9.401, 2.714], [3.415, 3.912, 4.399], [5.977, 9.117, 10.012], [10.223, 5.134, 9.017], [6.139, 3.698, 1.273], [2.415, 6.428, 4.49], [8.123, 2.091, 0.099], [3.459, 9.577, 8.263], [11.047, 10.538, 4.623], [0.123, 1.496, 6.946], [9.541, 8.016, 4.938], [2.976, 5.948, 1.977], [5.663, 1.426, 9.181], [0.489, 10.191, 7.991], [2.028, 8.608, 5.732], [2.89, 8.41, 10.999], [10.188, 1.958, 9.253], [11.041, 6.98, 2.458], [7.843, 10.307, 5.068], [2.837, 2.984, 1.757], [1.625, 7.042, 8.319], [11.035, 7.196, 10.967], [10.688, 6.026, 6.21], [9.176, 7.938, 8.498], [7.12, 1.349, 6.438], [0.995, 2.441, 4.061], [7.084, 4.277, 9.291]], "Ba": [[3.562, 0.887, 5.846], [3.979, 4.901, 10.113], [8.607, 2.959, 3.578], [8.097, 6.69, 1.028], [10.946, 10.918, 1.209], [4.967, 0.453, 1.29]], "Hf": [[7.57, 5.959, 6.697], [4.735, 6.236, 6.698], [2.151, 4.365, 7.088], [8.186, 10.632, 9.007], [0.069, 3.874, 1.0], [2.368, 1.579, 9.686]], "N": [[3.972, 5.375, 3.443], [6.275, 5.798, 5.182], [3.718, 7.67, 5.238], [5.866, 7.309, 3.046], [6.3, 7.574, 7.329], [5.882, 4.817, 7.971], [3.858, 7.126, 0.921], [5.587, 1.803, 7.386], [2.774, 2.442, 3.517], [4.337, 9.255, 2.918], [4.205, 3.894, 6.071], [9.261, 7.281, 6.607], [9.493, 2.078, 7.424], [2.324, 9.819, 0.951], [7.311, 3.276, 6.174], [1.82, 8.849, 7.621], [10.773, 5.801, 1.103], [6.3, 10.871, 9.771], [8.586, 4.664, 8.266], [0.574, 0.911, 8.71], [3.1, 6.061, 7.854], [9.163, 0.865, 10.307], [1.635, 9.713, 4.292], [9.399, 9.696, 4.438], [7.443, 10.413, 6.942], [9.818, 6.785, 9.716], [0.491, 5.571, 7.76]], "O": [[4.493, 3.249, 1.328], [1.762, 6.956, 2.894], [6.045, 8.723, 0.694], [2.436, 3.231, 8.664], [9.907, 6.812, 3.772], [3.101, 0.184, 8.464], [4.166, 8.785, 9.69], [4.689, 9.735, 7.03], [0.965, 7.154, 5.482], [1.591, 7.452, 10.12], [7.277, 0.86, 4.731], [1.933, 4.823, 5.043], [0.209, 10.886, 6.358], [6.228, 9.166, 5.044], [1.726, 2.111, 0.589], [2.208, 4.58, 1.21], [9.246, 3.144, 0.976], [7.063, 2.551, 9.703], [7.717, 8.665, 9.465], [10.983, 1.037, 3.823], [1.153, 2.513, 5.952], [6.603, 4.785, 10.938], [10.016, 9.502, 8.565], [9.617, 4.566, 5.854], [6.601, 4.704, 2.656], [10.708, 8.332, 1.291], [0.126, 3.512, 2.965], [10.727, 3.591, 9.855], [6.937, 2.123, 1.397], [4.302, 1.876, 10.17]], "Si": [[5.001, 8.333, 4.201], [8.816, 3.555, 6.951], [6.191, 9.177, 6.79], [5.686, 3.461, 6.874], [4.992, 8.069, 1.761], [5.686, 5.69, 3.608]]}}, "structure_relaxed_by_dft": {"cubic_cell_side_angstrom": 11.026, "positions_angstrom": {"Al": [[2.533, 9.444, 2.69], [3.39, 3.891, 4.397], [5.999, 9.091, 9.992], [10.204, 5.134, 9.001], [6.117, 3.669, 1.276], [2.418, 6.399, 4.479], [8.118, 2.133, 0.088], [3.487, 9.529, 8.253], [11.012, 10.524, 4.612], [0.128, 1.478, 6.942], [9.5, 7.997, 4.913], [2.961, 5.928, 1.97], [5.627, 1.424, 9.149], [0.508, 10.161, 7.984], [2.024, 8.595, 5.699], [2.911, 8.388, 10.961], [10.222, 1.962, 9.255], [0.005, 6.976, 2.449], [7.802, 10.295, 5.007], [2.813, 2.954, 1.77], [1.624, 7.033, 8.288], [11.015, 7.206, 10.931], [10.668, 6.011, 6.184], [9.151, 7.945, 8.479], [7.002, 1.314, 6.369], [0.957, 2.462, 4.069], [7.059, 4.259, 9.27]], "Ba": [[3.452, 0.882, 5.879], [3.943, 4.875, 10.085], [8.573, 2.961, 3.585], [8.096, 6.607, 1.06], [10.933, 10.896, 1.216], [5.008, 0.435, 1.281]], "Hf": [[7.566, 5.941, 6.687], [4.728, 6.247, 6.701], [2.132, 4.344, 7.067], [8.185, 10.684, 8.977], [0.059, 3.878, 0.986], [2.379, 1.561, 9.699]], "N": [[3.95, 5.365, 3.452], [6.263, 5.754, 5.176], [3.713, 7.654, 5.219], [5.86, 7.279, 3.042], [6.31, 7.56, 7.32], [5.864, 4.8, 7.955], [3.858, 7.107, 0.922], [5.507, 1.785, 7.353], [2.733, 2.419, 3.531], [4.353, 9.252, 2.915], [4.176, 3.889, 6.063], [9.249, 7.275, 6.594], [9.508, 2.066, 7.455], [2.383, 9.83, 0.919], [7.294, 3.215, 6.188], [1.841, 8.841, 7.595], [10.782, 5.807, 1.08], [6.293, 10.857, 9.742], [8.567, 4.638, 8.262], [0.611, 0.891, 8.697], [3.091, 6.043, 7.835], [9.189, 0.89, 10.331], [1.625, 9.706, 4.259], [9.368, 9.681, 4.399], [7.42, 10.431, 6.895], [9.785, 6.782, 9.692], [0.492, 5.569, 7.741]], "O": [[4.48, 3.202, 1.39], [1.754, 6.909, 2.892], [6.061, 8.696, 0.693], [2.429, 3.192, 8.62], [9.872, 6.789, 3.75], [3.162, 0.146, 8.553], [4.208, 8.709, 9.654], [4.686, 9.712, 6.997], [0.97, 7.14, 5.474], [1.597, 7.447, 10.089], [7.183, 0.851, 4.656], [1.905, 4.801, 5.027], [0.235, 10.85, 6.344], [6.245, 9.119, 5.032], [1.699, 2.096, 0.602], [2.206, 4.551, 1.205], [9.149, 3.302, 0.938], [7.055, 2.524, 9.651], [7.711, 8.692, 9.415], [10.91, 1.065, 3.86], [1.134, 2.523, 5.956], [6.55, 4.753, 10.91], [9.982, 9.517, 8.528], [9.58, 4.552, 5.856], [6.585, 4.677, 2.648], [10.687, 8.329, 1.284], [0.093, 3.504, 2.949], [10.746, 3.6, 9.839], [6.94, 2.103, 1.388], [4.307, 1.942, 10.16]], "Si": [[4.997, 8.306, 4.192], [8.795, 3.514, 6.962], [6.199, 9.169, 6.778], [5.65, 3.446, 6.864], [4.998, 8.046, 1.758], [5.67, 5.661, 3.607]]}}, "run_times": ["melt and quench on the learned potential PET-MAD-S 1.6 (with VASP's single points, to correct its pressure), 6 runs (99 to 102 atoms): 6,360 to 7,064 s each on 4 vCPUs (AMD EPYC).", "r²SCAN+rVV10 relaxation in VASP, 6 runs (99 to 102 atoms): 376 to 716 s each on 16 vCPUs (AMD EPYC).", "r²SCAN response to a field in VASP, 4 runs (99 to 102 atoms): 1,175 to 1,687 s each on 16 vCPUs (AMD EPYC).", "r²SCAN+rVV10 force constants in VASP, 4 runs (99 to 102 atoms): 729 to 962 s each on 16 vCPUs (AMD EPYC).", "r²SCAN+rVV10 elastic constants in VASP, 6 runs (99 to 102 atoms): 966 to 1,246 s each on 16 vCPUs (AMD EPYC).", "HSE06 levels in VASP, 4 runs (99 to 102 atoms): 131 to 273 s each on 16 vCPUs (AMD EPYC, Intel Xeon).", "r²SCAN optical spectrum in VASP, 4 runs (99 to 102 atoms): 446 to 663 s each on 16 vCPUs (AMD EPYC, Intel Xeon)."]}